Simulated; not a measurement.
{"formula": "Lu4Hf3O12", "space_group": "P-1", "property": "doping limits", "method": {"name": "r²SCAN supercells of the charged native defects, at one k-point, relaxed in VASP, given their energies by single points in our DFT code, corrected for their size, and set against HSE06's band edges", "program": "VASP 6.6.1 for the supercells' structures, with our DFT code for their energies, our DFT code for the band edges and the permittivity, and pydefect 0.10.1 for the correction", "known_error": "Where two crystals' limits differed by 0.75 eV or more, the one with the lower value had reached the higher measured carrier density in 26 of 26 p-type pairs, mostly against three oxides, and 36 of 47 n-type ones, and in wide gaps the limits can be too hopeful by 0.7 eV or more. Those tests had VASP's energies for the supercells, and not our DFT code's. The cells weren't relaxed again in our DFT code, which would usually change the energies only slightly."}, "notes": ["The limits are from vacancies of Lu, Hf and O; interstitial Lu, Hf and O; the antisites O on Lu, O on Hf, Lu on O, Hf on O, Hf on Lu and Lu on Hf. Of the sites of O, only three were calculated. Net charges are in brackets, with any spin. With its electrons paired, each is taken at its usual charges, or, if it has none, at growing charges of both signs, up to one that is too great for it, and beyond 4 only as far as its ions' full charges lead. Unpaired electrons are tried where one of those states has a level for them. A listed state needn't be the defect's stable one anywhere in the gap, and at a high charge may include carriers that the host traps beside it. The supercell has 76 atoms, and its images lie 9.5 Å apart. There, at one mean-value k-point, away from Γ, VASP relaxed 132 defect structures with PBEsol, and then, with r²SCAN, each defect's best at each charge that it held. A relaxation stops, often at its first step in the second functional, once it is predicted to gain under 4 meV more in the first or 8 meV in the second, and that gain is counted. One that runs out of steps may have up to 50 meV left. The size correction (after Kumagai and Oba) uses a static permittivity of 16.2 to 19.9 by axis.", "A limit is the Fermi level at which the first of these native defects costs nothing, and says nothing of whether a dopant dissolves or is shallow.", "The remaining notes are on the crystal's structure and ground state.", "The gap in r²SCAN is typically 20 to 30% too narrow, by our tests.", "With spin–orbit coupling a gap in r²SCAN is usually too narrow, so it needn't be nearer the real one than the gap without."], "values": {"host_band_gap_eV": 6.2, "p_type_limit_above_valence_band_eV": 1.88, "n_type_limit_below_conduction_band_eV": 1.28, "growth_for_these_limits": "the best for each doping"}, "structure": {"cell": {"a": 6.237, "b": 6.259, "c": 6.438, "alpha": 99.86, "beta": 98.75, "gamma": 99.48}, "sites": [["Lu", "2i", 0.3063, 0.1349, 0.6112], ["Lu", "2i", 0.3882, 0.6986, 0.8662], ["Hf", "1a", 0, 0, 0], ["Hf", "2i", 0.1509, 0.6039, 0.3291], ["O", "2i", 0.0284, 0.6771, 0.8864], ["O", "2i", 0.0822, 0.9185, 0.3075], ["O", "2i", 0.1721, 0.4267, 0.5736], ["O", "2i", 0.3157, 0.0699, 0.941], ["O", "2i", 0.4142, 0.5812, 0.1787], ["O", "2i", 0.4149, 0.8116, 0.5681]], "relaxed_in": "r²SCAN", "starting_structure": "a guess, made by putting other elements into another crystal's structure, and relaxing or resizing it with learned potentials"}, "ground_state": {"method": "r²SCAN", "program": "our DFT code", "energy_above_hull_meV_per_atom": 0, "magnetic_order": "none"}, "notes_on_the_results": {"notes": ["Aligned by the mean electrostatic potential, HSE06's valence-band top lies 0.82 eV below r²SCAN's, and its conduction-band bottom 0.32 eV above r²SCAN's, whose gap is 5.06 eV with the supercell's settings. These values leave out spin–orbit coupling, which narrows the ground state's gap by 0.15 eV. HSE06 can make a gap this wide too narrow, and both limits too hopeful. In our tests the limits were up to 0.7 eV too hopeful in main-group oxides and nitrides, and the gaps fell shortest in salts, while those of titanates and a tantalate were about right. The chemical potentials are bounded by the crystal's competing phases, calculated in our DFT code with r²SCAN at 0 K, and by O₂ at 1000 K and 1 bar, with free energies from CODATA and the NIST-JANAF tables. Any lower form of its own formula is ignored.", "The formation energies and limits are from single points in our DFT code with r²SCAN, at the same k-point, on the structures that VASP relaxed in that functional. The elements' energies are our DFT code's too, as the chemical potentials are. The structures, the spins and the orbitals that decide which states count are VASP's. So are r²SCAN's own gap and band edges above.", "p-type limit: 1.88 eV, counted from the valence-band top into the gap. With the Fermi level there, Hf on Lu (+) costs nothing. This is in the growth that favours p-type doping most, with chemical potentials, counted from the elements at 0 K, of −8.00 eV for Lu, −9.34 eV for Hf and −1.10 eV for O, in equilibrium with O₂ gas at 1000 K and 1 bar and solid Lu₂O₃ from the Materials Project.", "In that growth, with the Fermi level at the valence-band top, the formation energies, in the order in which the donors would pin it, are −1.88 eV for Hf on Lu (+), −2.21 eV for the O vacancy (2+), an uncertain amount for Hf on O (6+), an uncertain amount for Lu on O (5+), 1.09 eV for Hf on O (5+, spin 1/2), 1.25 eV for interstitial Hf (3+, spin 1/2), 2.16 eV for Lu on O (4+, spin 1/2), 3.89 eV for Hf on O (4+), 1.58 eV for the O vacancy (+, spin 1/2), 3.40 eV for interstitial Lu (2+, spin 1/2), 5.21 eV for Lu on O (3+), 8.13 eV for O on Hf (4+), 7.38 eV for Hf on O (3+, spin 1/2), 5.53 eV for O on Hf (2+, spin 1), 9.39 eV for Lu on O (2+, spin 1/2), 11.28 eV for Hf on O (2+, spin 1), 6.25 eV for O on Hf (+, spin 3/2), 6.82 eV for O on Lu (+, spin 1), 14.11 eV for Lu on O (+, spin 1) and 15.70 eV for Hf on O (+, spin 1/2). The energy of interstitial Lu (3+) isn't given, since its structure may not be the lowest. The energy of interstitial Hf (4+) isn't given, since its structure may not be the lowest. Where an amount is called uncertain, the potentials at the distant atoms, on which its correction for the supercell's size is aligned, disagree among themselves. Where a defect costs more at a greater charge, by these energies it never takes that charge with the Fermi level in the gap. Hf on Lu (+) has 7 O at 2.08 to 2.29 Å, where Lu had 7 O at 2.18 to 2.42 Å.", "n-type limit: 1.28 eV, counted from the conduction-band bottom into the gap. With the Fermi level there, Lu on Hf (−) costs nothing. This is in the growth that favours n-type doping most, with chemical potentials, counted from the elements at 0 K, of −1.25 eV for Lu, −0.06 eV for Hf and −5.67 eV for O, in equilibrium with solid HfO₂ from the Materials Project and solid Hf₆O (structure by analogy). The limit depends on how stable solid Hf₆O really is, for which only a predicted structure was used.", "In that growth, with the Fermi level at the conduction-band bottom, the formation energies, in the order in which the acceptors would pin it, are −1.28 eV for Lu on Hf (−), −1.40 eV for the Lu vacancy (3−), −2.61 eV for O on Hf (6−), −2.16 eV for O on Lu (5−), −1.63 eV for the Hf vacancy (4−), 1.25 eV for O on Hf (5−, spin 1/2), 2.02 eV for O on Lu (4−, spin 1/2), 3.00 eV for Hf on O (5−, spin 1/2), 2.56 eV for the Hf vacancy (3−, spin 1/2), 3.47 eV for Hf on O (4−), 4.21 eV for Lu on O (4−, spin 1/2), 4.98 eV for O on Hf (4−), 4.11 eV for Hf on O (3−, spin 1/2), 3.37 eV for the Lu vacancy (2−, spin 1/2), 5.06 eV for Lu on O (3−, spin 1), 5.14 eV for O on Lu (3−), 4.72 eV for Hf on O (2−), 8.43 eV for O on Hf (3−, spin 1/2), 5.70 eV for Lu on O (2−, spin 1/2), 2.86 eV for interstitial O (−, spin 1/2), 9.62 eV for O on Lu (2−, spin 1/2), 12.27 eV for O on Hf (2−), 7.07 eV for Lu on O (−, spin 1), 13.75 eV for O on Lu (−) and 16.81 eV for O on Hf (−, spin 1/2). The energy of interstitial O (2−) isn't given, since its structure may not be the lowest. Lu on Hf (−) has 6 O at 2.15 to 2.28 Å, where Hf had 6 O at 2.04 to 2.19 Å.", "O on Lu (3+), O on Lu (2+) and O on Hf (3+) are left out, since each doesn't hold that charge here, and takes electrons from the valence band or from distant atoms. Hf on O (−) is left out, since it doesn't hold that charge here, and gives electrons to the conduction band or to distant atoms. Whether a defect holds a charge was tested only in PBEsol or r²SCAN, so a state that is left out might be held with the Fermi level between r²SCAN's band edge and HSE06's. One of the runs for O on Hf (6−) gave no usable energy, so a cheaper form may have been missed. A hole or an electron in a wide orbital that is made of a band's own states is taken to move with that band's edge from r²SCAN to HSE06. The formation energies above include that change, which is 0.82 eV for O on Lu (+, spin 1) and 3.30 eV for O on Hf (4+)."]}, "run_times": {"this_property": ["Our DFT code, r²SCAN single point (19 atoms, 48 k-points): 23 s on 4 vCPUs (AMD EPYC).", "Our DFT code, HSE06 single point with band energies (19 atoms, 3×3×3 k-mesh, bands at 6 k-points): 2.7 min on 16 vCPUs (AMD EPYC).", "Our DFT code, r²SCAN single point with band energies (19 atoms, 100 k-points, bands at 4 k-points): 15 s on 16 vCPUs (AMD EPYC).", "Our DFT code, r²SCAN DFPT Γ-point phonons, permittivity and Born charges with their ground state (19 atoms, 48 k-points, further k-points of its own for the field's response): 81 s on 16 vCPUs (AMD EPYC).", "pydefect, finite-size charge corrections, 189 runs: 2 to 4 s each on 4 vCPUs (AMD EPYC), summing to 7.1 min.", "Our DFT code, r²SCAN single point, 49 runs (1 k-point): from 28 s (76 atoms) to 4.4 min (76 atoms, spin-polarised, charged cell) on 4 vCPUs (Intel Xeon), summing to 95 min.", "Its runs, timed or not, include those on the perfect crystal, and any on an element, but not those behind its hull of competing phases."]}}